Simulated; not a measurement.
{"formula": "NiSb2O6", "space_group": "P4_2/mnm", "property": "magnetic ordering temperature, exchange couplings and magnons", "method": {"name": "r²SCAN+U (U = 2.4 eV on Ni) fit to collinear orders' energies, with a classical Monte Carlo", "program": "The DFT code and UppASD 6.0.2", "known_error": "On oxides and fluorides with a U it was mostly too low, and came within a quarter of the measured ordering temperature for 7 of 9 in our first test but only 1 of 11 in a second, where it gave 0.1 to 2 times the measured one, and it was far too high for a ferromagnetic iodide."}, "notes": ["These values belong to the calculated collinear order, which may well not be the real one, and another order would have others.", "The couplings are from the energies of collinear orders, with the relaxed crystal held. 13 runs were made, in cells of up to 36 atoms. The k-meshes have 24 to 75 points.", "The model leaves out anisotropy, which can hold a collinear order against a small gain.", "The Curie–Weiss temperature is much rougher than an ordering temperature, and can have the wrong sign where couplings compete.", "A coupling's neighbours are the number of such pairs that an atom of its first site has, on average.", "With the same couplings, quantum spins S would have mean-field and Curie–Weiss temperatures (S + 1)/S times as large as these classical ones.", "With a U the couplings and magnons may still be too strong. Classical spins order too low, which can hide that in the temperature.", "The values leave out spin–orbit coupling.", "The remaining notes are on the crystal's structure and ground state.", "In our tests on oxides of divalent Mn or Ni, the gap in r²SCAN with a U was mostly too narrow, by up to 1.8 eV.", "r²SCAN+U can choose the wrong magnetic order, or give one to a crystal that really has none."], "caution": "Some of these results are doubtful; see the notes after them.", "values": {"neel_temperature_K": null, "mean_field_temperature_K": null, "curie_weiss_temperature_K": -20, "model_keeps_the_order": false, "magnon_bandwidth_meV": null, "mean_spins_with_what_they_induce_μB": {"Ni": 2.0}, "chief_couplings": [{"pair": "Ni–Ni", "distance_Å": 4.66, "neighbours": 4, "spins": "half opposed", "J_meV": 0.02}, {"pair": "Ni–Ni", "distance_Å": 5.68, "neighbours": 8, "spins": "half opposed", "J_meV": 0.16}, {"pair": "Ni–Ni", "distance_Å": 6.59, "neighbours": 2, "spins": "opposed", "J_meV": -3.16}, {"pair": "Ni–Ni", "distance_Å": 9.26, "neighbours": 2, "spins": "parallel", "J_meV": -0.04}]}, "structure": {"cell": {"a": 4.661, "c": 9.255}, "sites": [["Ni", "2a", 0, 0, 0], ["Sb", "4e", 0, 0, 0.3323], ["O", "4f", 0.3097, 0.3097, 0], ["O", "8j", 0.302, 0.302, 0.3284]], "relaxed_in": "r²SCAN+U (U = 2.4 eV on Ni)", "starting_structure": "a calculated one from the Materials Project"}, "measured": ["The measured magnetic order is antiferromagnetic, k = (1/2, 0, 1/2) (quoted by Greedan et al., Acta Crystallographica Section A, 2017).", "A real order can be non-collinear, or repeat over a longer distance than any of the few arrangements that are calculated."], "ground_state": {"method": "r²SCAN+U", "program": "dft", "energy_above_hull_meV_per_atom": 0, "magnetic_order": "antiferromagnetic"}, "notes_on_the_results": {"notes": ["They are fitted to E = −Σ J e·e over pairs of unit vectors, so a positive J favours parallel spins. There are 4 couplings, out to 9.3 Å, which take in those of longer bonds. The fit has no separate term for 2 bonds within that reach. The fit misses the energies by 0.00 meV per spin, where those energies span 7.0 meV per spin.", "All of one atom's couplings add up to: Ni +6.24 meV. In such a sum each counts as positive where it favours this order. In the model, parallel spins lie 5.7 meV per spin above this order, with the structure held.", "Cooled in UppASD, the model ends in a spiral or canted state, 0.07 meV per spin below this order. That gain is 2.4% of the cooled state's energy. In that state the Ni–Ni pairs at 5.68 Å that are opposed in this order have a mean cosine of 0.00, and the Ni–Ni pairs at 5.68 Å that are parallel in this order have a mean cosine of 0.00.", "In a classical Monte Carlo (UppASD) the cooled state orders at 3.6 K, against 25 K in mean field. Since that state isn't the collinear order that was calculated, neither of its temperatures is given as a value. Its layers or chains are hardly coupled, or their couplings cancel, and a lone layer or chain of such spins never quite orders. So the Monte Carlo's figure is only an estimate: the temperature at which the order spreads across the finite sample that was simulated, or across one of its layers. Whether and where the real crystal orders would depend on its anisotropy and on quantum fluctuations, which are left out."]}, "run_times": {"this_property": ["r²SCAN+U single point, 10 runs (spin-polarised): from 17 s (18 atoms, 75 k-points) to 1.9 min (36 atoms, 32 k-points) on 4 vCPUs, summing to 9.4 min.", "r²SCAN+U single point, 3 runs (36 atoms, spin-polarised): from 16 s (24 k-points) to 64 s (32 k-points) on 16 vCPUs, summing to 97 s.", "UppASD, classical Heisenberg Monte Carlo temperature scan with the model's ground state (4 spins and 32 couplings per cell, supercells of some thousands of spins): 57 s on 16 vCPUs (AMD EPYC).", "Together these used 79 vCPU-minutes."]}}